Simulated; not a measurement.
{"formula": "YIr2CuB", "space_group": "P4/mmm", "property": "Bader charges", "method": {"name": "r²SCAN, with Bader's analysis of the density", "program": "our DFT code", "known_error": "In our tests on over 100 crystals, our DFT code's and VASP's mean charges of an element differed by 0.01 e in the median, and by about 0.3 e at most, in perchlorates, where our DFT code's match a calculation with all the electrons."}, "notes": ["A Bader charge is not an oxidation state: in a salt it's usually smaller, and in an alloy it also counts how the atoms share the space.", "Our own script averages the atoms' charges, and gives any maximum of the density on a bond between two like atoms of a non-metal or metalloid to those atoms.", "Electrons between the atoms, as in an electride, count as an atom's unless the density has a maximum there.", "The values leave out spin–orbit coupling."], "structure": {"cell": {"a": 4.186, "c": 4.168}, "sites": [["Y", "1a", 0, 0, 0], ["Ir", "2e", 0, 0.5, 0.5], ["Cu", "1c", 0.5, 0.5, 0], ["B", "1d", 0.5, 0.5, 0.5]], "relaxed_in": "r²SCAN", "starting_structure": "a calculated one from the Alexandria database"}, "values": {"mean_charges_e": {"Y": 1.81, "Ir": -0.88, "Cu": 0.1, "B": -0.15}, "mean_basin_volumes_Å3": {"Y": 13.1, "Ir": 20.2, "Cu": 12.6, "B": 6.8}}, "ground_state": {"method": "r²SCAN", "program": "our DFT code", "energy_above_hull_meV_per_atom": 106, "magnetic_order": "none"}, "run_times": {"this_property": ["Our DFT code, r²SCAN single point with Bader charges (5 atoms, 1,152 k-points): 33 s on 4 vCPUs (Intel Xeon)."]}}